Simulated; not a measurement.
{"formula": "Sr2PoO4", "space_group": "Pbam", "property": "relaxed structure and formation energy", "method": {"name": "r²SCAN", "program": "our DFT code", "known_error": "On oxides and halides in our tests, it missed measured formation enthalpies by 0.07 eV per atom and volumes by 1% on average."}, "notes": ["A learned potential took the relaxation's first steps, and DFT finished it. No distortion of lower symmetry was looked for, except any that an order of spins or orbitals brings, so the crystal may be unstable against one.", "The values with spin–orbit coupling rest on a further run, with no atom moved. All the others leave it out. In our tests on six compounds, our DFT code and VASP differed by 0.01 eV per atom on average in the coupling's effect on the formation energy.", "The hull is built from a list of measured and predicted phases of these elements, in the same method. Most of those were relaxed by a learned potential and then loosely by DFT, which in a few left the potential's cell as it was.", "Without spin–orbit coupling, which lowers free atoms of Tl, Pb, Bi and Po, the cohesive energy is too high.", "The density takes Po's mass number as 209.", "A label such as O1 counts that element's sites, in the structure's order.", "Rough estimates, from structures that learned potentials relaxed, put some other structures of this formula higher, and DFT didn't calculate them.", "Nearly all the compounds of Po from which the hull is built are copies of like elements' compounds, so a missing competing phase is likelier than usual.", "Polonium has no stable isotope, so this crystal is radioactive.", "Without spin–orbit coupling, the gap in r²SCAN of a compound of Pb, Bi or Po can be far wider than the real one, as it is in PbTe and Bi₂Te₃.", "With spin–orbit coupling a gap in r²SCAN is usually too narrow, so it needn't be nearer the real one than the gap without."], "structure": {"cell": {"a": 6.177, "b": 10.425, "c": 3.543}, "sites": [["Sr", "4g", 0.0699, 0.3193, 0], ["Po", "2b", 0, 0, 0.5], ["O", "4g", 0.231, 0.0456, 0], ["O", "4h", 0.1397, 0.8035, 0.5]], "relaxed_in": "r²SCAN", "before_relaxation": {"source": "a guess, made by putting other elements into another crystal's structure, with its cell estimated from like compounds, by learned potentials and a fit to DFT's volumes", "space_group": "Pbam", "cell": {"a": 6.113, "b": 10.462, "c": 3.596}, "sites": [["Sr", "4g", 0.0686, 0.3195, 0], ["Po", "2b", 0, 0, 0.5], ["O", "4g", 0.228, 0.0448, 0], ["O", "4h", 0.1405, 0.8017, 0.5]]}}, "values": {"formation_energy_eV_per_atom": -2.263, "energy_above_hull_meV_per_atom": 0, "cohesive_energy_eV_per_atom": 4.71, "band_gap_eV": 1.61, "gap_is_direct": false, "least_direct_gap_eV": 2.21, "density_g_per_cm3": 6.52, "volume_Å3_per_atom": 16.3, "magnetic_order": "none", "formation_energy_with_spin_orbit_eV_per_atom": -2.167, "band_gap_with_spin_orbit_eV": 1.23, "least_direct_gap_with_spin_orbit_eV": 1.84, "dimensions_of_bonding": 3, "is_polar": false, "nearest_neighbours_Å": {"Po–O": 2.22, "Sr–O": 2.52}, "neighbours": {"Sr": "7 O (6 at 2.52 to 2.66 and 1 at 3.02 Å)", "Po": "6 O (2 at 2.22 and 4 at 2.32 Å) [PoO₆ octahedron, angles 81 to 99°]", "O1": "2 Po at 2.32 Å and 3 Sr (1 at 2.52, 1 at 2.66 and 1 at 3.02 Å)", "O2": "1 Po at 2.22 Å and 4 Sr (2 at 2.53 and 2 at 2.54 Å)"}, "shortest_distances_of_other_pairs_Å": {"Sr–Sr": 3.41, "Po–Po": 3.54, "Sr–Po": 3.71}, "lowest_mixture_of_other_formulas": [{"formula": "SrPoO3", "space_group": "P2_1/c", "share_of_atoms": 0.571, "formation_energy_eV_per_atom": -1.956, "structure_is_by_analogy": true}, {"formula": "Sr6PoO8", "space_group": "Fm-3m", "share_of_atoms": 0.429, "formation_energy_eV_per_atom": -2.64, "structure_is_by_analogy": true}], "energy_above_that_mixture_meV_per_atom": -14}, "notes_on_the_results": {"notes": ["Through its 7 O, Sr shares faces with 2 Sr, edges with 3 Sr and 4 Po, and corners with 6 Sr and 2 Po. Through its 6 O, Po shares edges with 8 Sr and 2 Po, and corners with 4 Sr.", "The formation energy is relative to fcc Sr (ferromagnetic in r²SCAN, unlike the real metal; the moments lower that metal by about 8 meV per Sr atom), simple cubic Po and O₂ molecules.", "The relaxed crystal is itself among the listed phases, one built by analogy with a form of Sr₂CeO₄.", "No moments survive from a start with parallel spins.", "The band gap is indirect, from a point near k = (0.2, 0, 0.5) to the zone-boundary point k = (0.5, 0.5, 0). The least direct gap lies at the zone-boundary point k = (0.5, 0.5, 0). Here k is in the reciprocal axes of the conventional cell."]}, "run_times": {"relaxation_and_ground_state": ["The learned potential PET-MAD, first guess at the structure, which DFT may not use (14 atoms): 12 s on 4 vCPUs (Intel Xeon).", "Our DFT code, r²SCAN single point, 3 runs (14 atoms): from 16 s (24 k-points) to 47 s (48 k-points, spin-polarised) on 4 vCPUs (Intel Xeon), summing to 90 s.", "Our DFT code, r²SCAN relaxation (14 atoms, 48 k-points, 8 steps): 97 s on 4 vCPUs (Intel Xeon).", "Our DFT code, r²SCAN single point with band energies (14 atoms, 48 k-points, bands at 86 k-points): 12 s on 16 vCPUs (Intel Xeon).", "Our DFT code, r²SCAN single point with band energies (14 atoms, 48 k-points, bands at 28 k-points): 22 s on 4 vCPUs (Intel Xeon).", "Our DFT code, r²SCAN+SOC single point with band energies, 2 runs (14 atoms, 24 k-points): 47 s (bands at 14 k-points) and 8.2 min (with a search for the band edges over many further k-points) on 16 vCPUs (Intel Xeon).", "Together these used 2.7 vCPU-hours."]}}